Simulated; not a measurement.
{"formula": "HgGeS", "space_group": "P3m1", "property": "Seebeck coefficient against doping and temperature", "of": {"carriers": "holes"}, "method": {"name": "Boltzmann equation at a constant relaxation time, on r²SCAN's bands with spin–orbit coupling and without rVV10", "program": "The DFT code and BoltzTraP2 26.3.1", "known_error": "In our tests on 18 doped crystals with gaps under 1 eV in r²SCAN, it missed 76 measured coefficients by 24 μV/K in the median, and nine in ten by under 100."}, "notes": ["BoltzTraP2 interpolated the bands from 519 k-points that symmetry leaves distinct, and misses further points near the edges by about 1 meV.", "Each mass is that of one parabolic band with as many holes and the same conductivity or Seebeck coefficient. Those are of the holes alone, and count the undoped crystal's own among them.", "While one sign of carrier conducts, the coefficient depends on how the relaxation time changes with energy, and not on its length. The second set of values has scattering in proportion to the density of states, which in doped crystals missed measurements by more, nearly always falling short, and sometimes had the wrong sign.", "Doping only moves the Fermi level in the static crystal's bands, which is crude at 10²¹ per cm³. Phonon drag and polarons are left out, and whether the crystal can be so doped or so heated isn't calculated.", "The remaining notes are on the crystal's structure and ground state.", "Without spin–orbit coupling, a narrow gap in r²SCAN+rVV10 of a compound of Sb, Te, Hg or Tl can be too wide as well as too narrow."], "caution": "Some of these results are doubtful; see the notes after them.", "structure": {"cell": {"a": 3.438, "c": 7.331}, "sites": [["Hg", "1a", 0, 0, 0], ["Ge", "1b", "1/3", "2/3", 0.3986], ["S", "1c", "2/3", "1/3", 0.5833]], "relaxed_in": "r²SCAN+rVV10", "starting_structure": "a calculated one from the Alexandria database"}, "values": {"net_doping_per_cm3": [1e+18, 1e+19, 1e+20, 1e+21], "seebeck_coefficient_microvolt_per_K": {"300 K": [576, 378, 182, 56], "600 K": [638, 455, 260, 106], "900 K": [20, 467, 317, 147]}, "seebeck_coefficient_with_scattering_by_density_of_states_microvolt_per_K": {"300 K": [563, 365, 170, 17], "600 K": [553, 421, 223, 48], "900 K": [-335, 292, 260, 80]}, "seebeck_coefficient_by_axis_microvolt_per_K": {"a": {"300 K": [625, 427, 232, 108], "600 K": [648, 554, 360, 172], "900 K": [-344, 426, 411, 209]}, "c": {"300 K": [573, 375, 178, 41], "600 K": [637, 442, 246, 83], "900 K": [384, 478, 294, 121]}}, "conductivity_over_relaxation_time_1e18_per_ohm_m_s": {"300 K": [0.068, 0.68, 6.6, 59], "600 K": [0.064, 0.63, 6.3, 58], "900 K": [0.23, 0.63, 5.9, 55]}, "conductivity_over_relaxation_time_by_axis_1e18_per_ohm_m_s": {"a": {"300 K": [0.0063, 0.064, 0.7, 19], "600 K": [0.012, 0.11, 1.2, 22], "900 K": [0.17, 0.2, 1.7, 25]}, "c": {"300 K": [0.19, 1.9, 19, 140], "600 K": [0.17, 1.7, 16, 130], "900 K": [0.35, 1.5, 14, 120]}}, "undoped_seebeck_coefficient_microvolt_per_K": {"600 K": -242, "900 K": -166}, "undoped_seebeck_coefficient_with_scattering_by_density_of_states_microvolt_per_K": {"600 K": -574, "900 K": -395}, "undoped_seebeck_coefficient_by_axis_microvolt_per_K": {"a": {"600 K": -653, "900 K": -427}, "c": {"600 K": 347, "900 K": 239}}, "undoped_conductivity_over_relaxation_time_1e18_per_ohm_m_s": {"600 K": 0.013, "900 K": 0.25}, "undoped_conductivity_over_relaxation_time_by_axis_1e18_per_ohm_m_s": {"a": {"600 K": 0.012, "900 K": 0.23}, "c": {"600 K": 0.016, "900 K": 0.3}}, "undoped_carriers_of_each_sign_per_cm3": {"600 K": 6.4e+16, "900 K": 1.3e+18}, "fermi_level_below_the_valence_band_top_eV": {"300 K": [-0.12, -0.06, 0.01, 0.19], "600 K": [-0.28, -0.16, -0.03, 0.17], "900 K": [-0.41, -0.28, -0.1, 0.14]}, "conductivity_mass_in_electron_masses": {"300 K": [0.41, 0.42, 0.42, 0.48], "600 K": [0.44, 0.45, 0.45, 0.49], "900 K": [0.47, 0.47, 0.48, 0.51]}, "seebeck_mass_in_electron_masses": {"300 K": [1.9, 1.9, 1.8, 1.9], "600 K": [1.7, 1.7, 1.7, 1.9], "900 K": [1.8, 1.8, 1.8, 2.0]}, "highest_power_factor_over_relaxation_time_1e10_W_per_m_K2_s": {"300 K": 22, "600 K": 64, "900 K": 120}, "doping_at_that_power_factor_per_cm3": {"300 K": 1e+20, "600 K": 1e+21, "900 K": 1e+21}, "seebeck_coefficient_at_that_power_factor_microvolt_per_K": {"300 K": 169, "600 K": 106, "900 K": 147}, "gap_of_these_bands_eV": 0.75}, "ground_state": {"method": "r²SCAN+rVV10", "program": "dft", "energy_above_hull_meV_per_atom": 83, "magnetic_order": "none"}, "notes_on_the_results": {"notes": ["The undoped crystal's own electrons and holes change the coefficient by 10 μV/K or more up to 10¹⁸ per cm³ at 600 K and up to 10¹⁹ at 900 K, and the second set's often at heavier doping and lower temperature too. Those values hang on the gap, and on giving electrons and holes the same relaxation time. r²SCAN usually makes a gap too narrow. HSE06 gives these bands a gap of 0.94 eV.", "The bands have a gap of 0.75 eV, against a gap of 0.84 eV without spin–orbit coupling.", "Within 0.3 eV of their top, the valence bands have maxima at a point near k = (0.05, 0.04, 0) (one valley, with one spin), at Γ (one valley, with one spin, 0.01 eV lower), at L (3 valleys, 0.15 eV lower) and at K (2 valleys, 0.20 eV lower). Here k is in the reciprocal axes of the conventional cell. Valleys with a barrier of under 15 meV between them count as one. Where the coupling parts the spins, a valley that is named for a point may lie beside it.", "The undoped values hang on the gap, and the coefficient above all on the assumption that electrons and holes have the same relaxation time. At 600 K they hold only for a perfect crystal, since a real one's defects can outnumber so few carriers. At 300 K the gap is too wide for the sums to give them.", "The values without an axis are for grains of all orientations side by side. It can conduct under 5% as well in the plane of a and b as it does at best, so the coefficient there is of little use, and a few carriers of the other sign can set it.", "The highest power factor is sought among the dopings of 10¹⁷ to 10²¹ per cm³ that give the coefficient the carriers' own sign, and leave the Fermi level within 0.5 eV of the gap. At 600 and 900 K it is still rising at one of those limits."]}, "run_times": {"this_property": ["r²SCAN single point, 2 runs (3 atoms): 7 s (196 k-points) and 9 s (605 k-points) on 4 vCPUs (AMD EPYC).", "r²SCAN single point with band energies, 3 runs (3 atoms, 405 k-points): from 5 s (bands at 21 k-points) to 13 s (bands at 214 k-points) on 4 vCPUs (AMD EPYC), summing to 25 s.", "r²SCAN+SOC single point with band energies, 2 runs (3 atoms, 243 k-points): 12 s (bands at 26 k-points) and 16 s (bands at 68 k-points) on 4 vCPUs (AMD EPYC).", "r²SCAN+SOC single point with band energies, 2 runs (3 atoms, 243 k-points): 12 s (bands at 208 k-points) and 15 s (bands at 257 k-points) on 16 vCPUs (AMD EPYC).", "BoltzTraP2, band interpolation and Boltzmann transport (3 atoms, 6 bands, 519 irreducible k-points): 41 s on 4 vCPUs (AMD EPYC).", "BoltzTraP2, band interpolation and search for valleys (3 atoms, 6 bands, 519 irreducible k-points): 36 s on 4 vCPUs (AMD EPYC).", "Together these used 17 vCPU-minutes."]}}